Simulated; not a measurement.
{"film": "amorphous In–Ga–Zn oxide (In:Ga:Zn = 1:1:2)", "defect": "an oxygen vacancy", "method": "Plane-wave PAW DFT in VASP 6.6.1, with the potentials In_d, Ga_d_GW, Zn, O and H, at 450 eV, in a periodic amorphous cell of about 72 metal atoms, made self-consistent at the one k-point (¼, ¼, ¼). Each run begins with a rough one in PBEsol, which in a charged cell gives a BRMIX warning, as it starts from neutral atoms. Every run is a single point at a structure that r²SCAN relaxed in our DFT code, in a cell that a learned potential had quenched. A defect's structure is a minimum from a search about one site. It needn't be the lowest there, nor its charge the stable one. The cell has one defect for about 100 O, and a uniform background cancels any charge. Its O are matched to the perfect film's by the least movement, which also names any vacant site, and a distance from the defect is from the nearest of that site and its H. r²SCAN and LAK are meta-GGAs, and HSE06 is a screened hybrid. A shift is a core electron's binding energy, as XPS sees it, less its element's mean in the perfect cell. An initial-state shift has no hole, and is that of the depth of r²SCAN's 1s level, for the metals too. A shift with the hole comes from the cost in total energy of taking an electron from one atom's O 1s, In 3d, Ga 2p or Zn 2p shell and out of the cell, while the valence electrons relax, without spin, and the atoms and the other core electrons are held. That cost less the 1s level's depth is set against its mean over eight O, or two atoms of that metal, drawn at random from the perfect cell, and the difference is added to the initial-state shift. A defect's cell is aligned with the perfect one on the levels of the half of the atoms that lie furthest from the defect. The atoms described are any hydroxyl's O, the nearest metal to any H on metal and, where electrons are trapped, the nearby metal or pair of metals whose spheres gain most s electrons in r²SCAN. Beside an H, those must also match the metals that hold the electrons in our DFT code. If that leaves no O or no metal, the most changed one is added, which is that within 4 Å whose 1s level the defect moves most, up or down. In, Ga and Zn count as bonded to O within 2.65, 2.35 and 2.5 Å, and to H within 2.45, 2.2 and 2.25, and H to O within 1.3.", "film's_making": "The film is modelled by 8 cubic, periodic and stoichiometric cells of 162 atoms, with no surface and no hydrogen of their own. A learned potential cooled each from a melt, at 30 K/ps from 1,900 to 700 K, at no pressure. Most compositions were cooled more slowly, but those like this one then tend to crystallise. r²SCAN relaxed the cells to zero pressure, though a cube keeps a shear stress of about 1 GPa, and aged them: it put a vacancy (neutral, and +2) or a proton at each O, or a hydride beside each metal atom, relaxed, undid that and relaxed again, and kept any form that was over 0.04 eV lower with no O–O or metal–metal bond. A wider search can still find lower ones. A sputtered or ALD film isn't made so, and its structure may differ.", "known_errors": "An initial-state shift can have the wrong sign beside a defect: in our first 450 or so defects, r²SCAN's hole added 0.4 to 1.0 eV at a hydroxyl, and took 0.3 to 1.0 eV from a metal with trapped electrons, 0.2 ± 0.1 from a hydride's metal and 0.1 ± 0.2 from an O beside a vacancy. Beside a charged defect that was alone, with no free carriers, the shifts would be roughly 0.2 eV higher for each positive charge and lower for each negative one, which can be 100% of them, and that isn't added. The few drawn atoms leave the zero of the shifts with a hole unsure by about 0.04 eV, or 8% of a shift of 0.5 eV. In five defects' cells, a cutoff of 600 eV or four k-points moved r²SCAN's shifts by at most 0.01 eV, or 2% of their mean size. Between gases, such shifts were within about 5% of those of PySCF with all electrons, though each metal had only two or three gases. No larger cell was tried, and no second code has repeated a film.", "lab_check": "Against hydroxyls' measured O 1s shifts in eight crystalline hydroxides and oxyhydroxides, r²SCAN's were 14% (0.16 eV) off on average, mostly too small, which passes our bar of 25%. LAK's and HSE06's were 12% off. In amorphous InGaZnO₄, ZnGa₂O₄ and ZnAl₂O₄, seven separations of O 1s from a metal's line, less the same in that metal's own oxide, were 92% (0.23 eV) off in r²SCAN, which misses that bar, though the sources themselves scatter by 0.1 to 0.3 eV. The shifts of metal–metal bonds in GaSe and InSe had the right sign and were 33% too small, but are too few for a test. No shift at a vacancy or a hydride was checked.", "series": "XPS shifts: oxygen vacancies in amorphous In–Ga–Zn oxide (In:Ga:Zn = 1:1:2)", "cell": {"name": "cell 2, site 115", "atoms_with_no_defect": "In18 Ga18 Zn36 O90", "side_Å": 12.79, "film's_density_g/cm³": 5.67}, "charge": "+2", "metals_about_the_vacant_site_in_the_perfect_film": "InGaZn2", "atoms_within_4_Å_of_the_defect_or_described_below,_by_their_numbers_in_this_cell,_xyz_in_Å": "the vacant site: 0.00 0.00 0.00; Zn 42: -1.31 1.67 -1.14; In 12: -0.67 -1.32 1.91; O 139: -1.49 -0.05 -1.93; Zn 44: 1.70 1.68 -1.07; Ga 18: 0.05 -0.75 -2.70; O 111: 0.56 0.17 2.75; O 119: 1.60 0.21 -2.36; O 88: 0.11 -2.79 0.79; O 124: 2.36 -1.84 -0.54; O 90: 0.11 2.59 -1.99; O 112: 1.93 2.59 0.55; O 121: -2.21 0.01 2.49; O 117: 0.21 -2.50 -2.32; O 78: -2.92 1.98 -0.25; O 142: -0.86 2.80 2.01; Ga 31: 1.15 -3.36 -0.68; Ga 30: 3.17 -1.57 1.05; In 0: -1.00 1.34 3.58; O 120: -2.62 -2.50 1.67; Ga 22: 0.62 3.69 1.39", "about_this_form": ["The film doesn't go back once this defect is undone, so its changes include a lasting rearrangement."], "atoms": [{"line": "O 1s of atom 119", "is": "the most changed O within 4 Å", "neighbours_(and_how_many_O_each_metal_has)": "Ga at 1.85 Å (4 O), Zn at 1.96 Å (4 O), Zn at 2.06 Å (4 O), In at 2.27 Å (6 O)", "from_the_defect_Å": 2.86, "in_the_perfect_film": "Ga at 1.80 Å (4 O), Zn at 1.92 Å (4 O), In at 2.08 Å (5 O)", "moved_from_there_Å": 0.36, "initial-state_shift_in_r²SCAN_eV": 0.64, "of_which_the_change_from_the_perfect_film_eV": 1.36, "shift_with_the_hole_eV": {"r²SCAN": 0.59, "LAK": 0.57, "HSE06": 0.6}}, {"line": "Zn 2p of atom 42", "is": "the most changed metal within 4 Å", "neighbours": "O at 1.87, 1.89 and 1.90 Å; nearest metal Zn at 2.70 Å", "from_the_defect_Å": 2.41, "in_the_perfect_film": "O at 1.93, 1.93, 2.02 and 2.03 Å; nearest metal Ga at 2.71 Å", "moved_from_there_Å": 0.37, "initial-state_shift_in_r²SCAN_eV": 1.16, "of_which_the_change_from_the_perfect_film_eV": 1.2, "shift_with_the_hole_eV": {"r²SCAN": 0.92, "LAK": 0.93, "HSE06": 1.0}}], "other_atoms_within_4_Å": {"columns": "the atom (and its neighbours), its distance from the defect in Å, its initial-state shift in r²SCAN, and the change in that from the perfect film, in eV", "rows": ["In 12 (5 O, was 6 O) 2.42 -0.04 0.19", "O 139 (InGaZn2) 2.44 0.42 0.68", "Zn 44 (4 O) 2.62 0.88 0.80", "Ga 18 (4 O) 2.80 0.54 0.97", "O 111 (In2Zn, was In2Zn2) 2.81 -0.37 -0.19", "O 88 (In2Ga) 2.91 -0.83 0.24", "O 124 (Ga2Zn) 3.04 -0.16 0.32", "O 90 (In2Zn2, was In2Zn) 3.27 0.74 1.15", "O 112 (GaZn2, was InGaZn2) 3.27 0.44 0.34", "O 121 (In3) 3.33 -0.21 0.06", "O 117 (InGa2) 3.42 0.14 0.55", "O 78 (InZn3) 3.54 0.55 0.17", "O 142 (In2Ga) 3.55 0.11 0.00", "Ga 31 (6 O) 3.61 -0.30 0.45", "Ga 30 (4 O) 3.69 0.24 0.33", "In 0 (5 O, was 6 O) 3.95 0.15 0.17", "O 120 (In2GaZn) 3.99 0.17 -0.02", "Ga 22 (4 O) 3.99 0.04 0.12"]}, "initial-state_shifts_in_r²SCAN_of_the_cell's_89_O": {"mean_change_from_the_perfect_film_of_the_12_within_4_Å_eV": 0.39, "greatest_eV": {"here": 1.03, "at_the_same_sites_in_the_perfect_film": 0.83}, "number_over_+0.8_eV": {"here": 4, "at_the_same_sites_in_the_perfect_film": 2}}, "rough_addition_to_the_shifts_beside_the_defect_if_it_were_alone,_with_no_background_or_free_carriers,_as_a_point_charge_in_the_film's_calculated_static_permittivity_eV": 0.45, "mean_seconds_for_one_hole_on_16_vCPUs,_with_the_last_two_starting_from_r²SCAN's_orbitals": {"the start in PBEsol": 256, "r²SCAN": 422, "LAK": 472, "HSE06": 2626}, "run_times": ["r²SCAN ground state, with core levels and field gradients, in VASP, 2 runs (161 to 162 atoms): 608 to 680 s each on 16 vCPUs (AMD EPYC, Intel Xeon).", "single points with a core hole in r²SCAN, then LAK, then HSE06, in VASP, 2 runs (161 atoms): 2,377 to 5,176 s each on 16 vCPUs (AMD EPYC).", "LAK ground state, with core levels and field gradients, in VASP (161 atoms): 535 s on 16 vCPUs (AMD EPYC).", "HSE06 ground state, with core levels and field gradients, in VASP (161 atoms): 2,663 s on 16 vCPUs (AMD EPYC)."]}